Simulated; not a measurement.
{"material": "amorphous SiO₂/largely crystalline HfO₂ with an oxide layer of 50% La and 50% Zr, at 3.6×10¹⁴ cations/cm²", "family": "thinner and thicker dipole layers between amorphous silica and largely crystalline hafnia", "design": {"dopant": "La", "codopant": "Zr", "share": 50, "cations": 4}, "added_cations_1e14_per_cm2": {"La": 1.81, "Zr": 1.81}, "method": "Learned potentials made this structure. NEP89 quenched the two films, and PET-MAD relaxed them, and then, with every mass set to 25 u, melted the middle of the stack at 5000 K, held it at 3200 K for 4.5 ps, cooled it to 1400 K in 9 ps and then to 100 K, and relaxed it. r²SCAN at 500 eV (PAW, Γ point, dipole correction) then relaxed it for up to 12 steps, towards 0.12 eV/Å. Atoms tagged 0 stayed where the potentials put them, and those tagged 2 moved as one body. The undoped stacks' and crystalline oxides' values were calculated beforehand in the DFT code, with the same PAW files. A threshold shift is the vacuum step of a blank, which is the same stack with a layer of HfO₂, less this stack's. The blank's layer has as many cations as this one. What HSE06 adds to the blank is taken from a blank with eight. No cell was tested for whether bonds still join the silica to the hafnia.", "check_against_measurements": "At this dose the method failed its check. With La, Al and Y, mean shifts from the blank were 0.165 V off, where predicting no shift gives 0.166, though the three came out in the measured order. From the stack with no layer, which wasn't the check's zero, they were 0.05 V off. The measured values were interpolated or scaled from other doses, and the other elements and quantities are unchecked at this one. Measured with La alone, in other stacks: −55 mV for each 10¹⁴/cm² (Suarez-Segovia et al., IEEE Electron Device Letters), and −0.35 V from a cap of unknown dose (Sato et al., VLSI Symposium 2008). No measured shift was compared for Zr.", "limits": "There is no silicon channel, gate metal or fixed charge, and the layer was put at the interface by hand. The potentials have no explicit long-range electrostatics. PET-MAD's energies favour large dipoles more than r²SCAN's do, so it probably exaggerates differences between layers. The slab's free faces can set its gap. The melt's height is fixed by an assumed volume for each oxide, which the added thickness mostly repeats.", "note": "This is one small glass. Its step scatters from glass to glass by 0.6 to 1.2 V, depending on the layer, so only the mean of many is a prediction. A state's shares are as the DFT code divides it among the atoms, and another division would give other shares.", "zero_of_the_shifts": "The blank only adds HfO₂ to HfO₂, which should shift nothing, yet its vacuum step lies 0.21 ± 0.05 V from that of the stack with no layer, for an unknown cause. So the zero of these shifts is unsure by about that much, and those from the blank were mostly more negative than the measured ones.", "threshold_shift_of_all_cells_V": {"mean": -0.257, "standard_error": 0.071, "cells": 127, "mean_from_the_stack_with_no_layer": -0.046}, "r2SCAN": {"vacuum_step_hafnia_less_silica_eV": -1.533, "slab_gap_eV": 3.588, "highest_filled_state_shares": {"O": 0.94, "Si": 0.03, "Hf": 0.02, "La": 0.01, "Zr": 0.0}, "lowest_empty_state_shares": {"O": 0.42, "Si": 0.0, "Hf": 0.58, "La": 0.0, "Zr": 0.0}, "threshold_shift_V": 0.162, "largest_force_left_eV_per_angstrom": 0.072, "dopants": {"La": {"effective_coordination_number": 4.71, "oxygen_bond_angstrom": 2.398, "share_of_its_oxygens_on_Si": 0.44, "share_of_its_oxygens_on_Hf": 0.56}, "Zr": {"effective_coordination_number": 5.31, "oxygen_bond_angstrom": 2.111, "share_of_its_oxygens_on_Si": 0.11, "share_of_its_oxygens_on_Hf": 0.78}}, "Si_O_Si_bridges": 43, "oxygens_on_one_Si": 10, "O_O_bonds": 0}, "structure_from_the_learned_potentials": {"cell_angstrom": [10.5, 10.5, 28.0], "elements": "O O O O O O O O O Si O O Si Si O Si Si Si O O O O O O O Si O O O O O Si O O O O O O O O O O Si Si Si O Si O O O Si O O O Si Si O O Si Si Si O Si O Si Si O O Si O Si Si O Hf O O O O O O O Hf Hf O O O Hf Hf O Hf O O O Hf Hf O Hf O O O Hf O O O O O O Hf O O O O Hf O O Hf O Hf Hf O O O O Hf O Hf O O O O O Hf O Hf Hf O Hf Hf O Hf O Hf O O La O Zr O La O O O Zr O O", "tags": "10010001001010111010110111011000110111100011001000000010111011111011000022212112122111212112221111111212121121222111112212211211122222122122212211111111111", "positions_angstrom": [[4.373, 2.962, 8.691], [7.977, 2.748, 6.912], [0.426, 9.484, 7.494], [3.59, 9.464, 13.379], [2.584, 2.646, 5.785], [4.185, 0.449, 6.246], [9.515, 9.741, 5.308], [1.687, 5.874, 9.921], [2.039, 4.202, 7.811], [7.746, 1.691, 8.108], [0.021, 10.102, 12.349], [6.371, 1.012, 7.651], [3.176, 1.891, 9.124], [0.568, 9.525, 5.868], [1.522, 6.585, 17.025], [5.082, 4.359, 9.247], [1.584, 6.055, 11.529], [9.56, 9.828, 8.282], [6.289, 10.192, 10.279], [1.297, 8.131, 5.371], [8.463, 6.094, 10.242], [3.936, 0.62, 9.753], [8.597, 4.931, 5.671], [8.621, 8.213, 11.908], [7.498, 2.046, 9.675], [2.14, 2.978, 11.838], [0.085, 3.268, 6.283], [8.256, 5.836, 12.969], [5.703, 3.894, 13.399], [8.351, 9.051, 7.527], [9.152, 0.88, 8.112], [5.559, 10.349, 6.904], [3.626, 2.765, 12.47], [0.069, 6.488, 11.83], [2.138, 6.81, 7.546], [1.072, 2.047, 12.613], [9.685, 9.464, 9.852], [6.062, 1.864, 11.816], [1.803, 4.538, 12.093], [9.245, 4.48, 8.255], [2.243, 1.184, 7.937], [7.773, 6.522, 7.622], [8.966, 6.583, 11.732], [3.84, 8.248, 12.276], [9.147, 3.828, 6.746], [1.614, 5.299, 5.488], [5.17, 3.181, 12.085], [8.038, 7.598, 5.285], [1.598, 0.23, 5.535], [6.657, 4.666, 8.882], [1.607, 3.85, 6.293], [4.051, 5.562, 8.804], [10.165, 6.702, 6.651], [6.602, 9.758, 5.764], [7.005, 1.015, 10.842], [1.216, 6.734, 6.211], [2.224, 2.575, 10.258], [5.127, 7.43, 12.757], [4.837, 9.775, 9.694], [2.69, 1.112, 6.368], [1.398, 5.245, 16.069], [2.574, 7.188, 12.121], [9.282, 9.63, 11.419], [4.117, 8.746, 10.706], [0.311, 0.828, 13.402], [8.066, 5.465, 8.802], [5.087, 4.214, 10.856], [8.254, 0.379, 11.643], [8.619, 6.443, 6.249], [5.19, 9.317, 8.136], [2.451, 5.576, 8.559], [8.099, 9.102, 5.915], [5.564, 3.888, 20.898], [4.094, 7.388, 22.285], [2.798, 2.141, 22.66], [6.879, 5.681, 19.097], [5.241, 9.138, 22.71], [9.577, 9.0, 18.308], [1.828, 2.2, 19.116], [8.093, 3.889, 20.708], [7.224, 0.281, 17.256], [6.68, 5.638, 21.188], [1.43, 2.141, 21.185], [4.368, 2.015, 18.709], [9.484, 5.657, 18.666], [4.335, 9.128, 18.723], [1.431, 9.14, 21.183], [3.256, 3.696, 18.57], [10.492, 2.138, 22.712], [3.189, 0.295, 18.53], [7.192, 7.284, 17.05], [2.799, 9.143, 22.658], [2.797, 5.644, 22.659], [4.094, 0.388, 22.288], [8.45, 3.927, 18.606], [9.48, 3.394, 16.908], [5.992, 2.092, 17.225], [2.515, 8.96, 16.328], [1.69, 3.966, 17.227], [7.036, 4.003, 17.184], [5.891, 9.088, 17.307], [2.844, 7.39, 20.7], [6.636, 9.397, 15.234], [5.239, 5.637, 22.71], [4.59, 3.759, 16.935], [8.048, 5.641, 22.664], [9.648, 2.111, 19.092], [8.575, 0.326, 18.719], [0.314, 3.89, 20.898], [7.056, 9.096, 19.074], [0.315, 7.39, 20.897], [10.492, 9.14, 22.71], [9.345, 7.389, 22.29], [9.552, 9.143, 15.417], [4.64, 0.253, 16.807], [5.684, 5.681, 17.355], [9.755, 0.681, 16.939], [3.226, 0.046, 15.065], [4.093, 3.887, 22.288], [8.094, 0.39, 20.706], [2.717, 5.046, 15.109], [8.05, 2.142, 22.665], [8.095, 7.388, 20.706], [4.298, 3.906, 14.871], [5.806, 5.411, 15.36], [6.681, 2.14, 21.19], [7.068, 2.106, 18.987], [1.848, 0.771, 17.022], [3.813, 1.969, 14.998], [2.844, 0.39, 20.702], [5.566, 0.39, 20.898], [9.346, 0.388, 22.289], [0.315, 0.39, 20.894], [1.429, 5.641, 21.184], [2.994, 7.63, 18.002], [5.24, 2.139, 22.715], [6.682, 9.139, 21.188], [0.467, 2.254, 17.562], [5.568, 7.389, 20.897], [9.344, 3.889, 22.292], [8.05, 9.142, 22.663], [8.419, 7.307, 18.647], [2.841, 3.89, 20.704], [10.491, 5.64, 22.713], [6.722, 7.256, 14.186], [1.269, 0.248, 14.583], [8.18, 0.215, 15.357], [9.442, 1.414, 14.095], [8.513, 3.926, 14.866], [4.683, 7.463, 16.842], [7.059, 2.012, 15.45], [0.04, 5.044, 15.255], [0.51, 9.486, 16.698], [1.736, 9.177, 18.867], [3.843, 5.674, 18.537]]}, "structure_after_r2SCAN": {"cell_angstrom": [10.5, 10.5, 28.0], "elements": "O O O O O O O O O Si O O Si Si O Si Si Si O O O O O O O Si O O O O O Si O O O O O O O O O O Si Si Si O Si O O O Si O O O Si Si O O Si Si Si O Si O Si Si O O Si O Si Si O Hf O O O O O O O Hf Hf O O O Hf Hf O Hf O O O Hf Hf O Hf O O O Hf O O O O O O Hf O O O O Hf O O Hf O Hf Hf O O O O Hf O Hf O O O O O Hf O Hf Hf O Hf Hf O Hf O Hf O O La O Zr O La O O O Zr O O", "tags": "10010001001010111010110111011000110111100011001000000010111011111011000022212112122111212112221111111212121121222111112212211211122222122122212211111111111", "positions_angstrom": [[4.395, 2.962, 8.569], [7.977, 2.748, 6.912], [0.426, 9.484, 7.494], [3.819, 9.282, 13.301], [2.584, 2.646, 5.785], [4.185, 0.449, 6.246], [9.515, 9.741, 5.308], [1.679, 5.843, 9.912], [2.039, 4.202, 7.811], [7.746, 1.691, 8.108], [0.119, 10.015, 12.239], [6.371, 1.012, 7.651], [3.241, 1.884, 9.082], [0.568, 9.525, 5.868], [1.749, 6.351, 16.899], [5.081, 4.343, 9.185], [1.598, 6.017, 11.514], [9.56, 9.828, 8.282], [6.35, 10.066, 10.252], [1.297, 8.131, 5.371], [8.492, 6.089, 10.227], [4.028, 0.635, 9.718], [8.597, 4.931, 5.671], [8.637, 8.172, 11.909], [7.506, 1.995, 9.692], [2.221, 2.974, 11.828], [0.085, 3.268, 6.283], [8.351, 5.733, 12.919], [5.946, 3.74, 13.263], [8.351, 9.051, 7.527], [9.152, 0.88, 8.112], [5.559, 10.349, 6.904], [3.698, 2.865, 12.541], [0.108, 6.511, 11.807], [2.138, 6.81, 7.546], [1.213, 1.946, 12.541], [9.677, 9.414, 9.832], [5.962, 1.68, 11.726], [1.761, 4.496, 12.074], [9.245, 4.48, 8.255], [2.243, 1.184, 7.937], [7.773, 6.522, 7.622], [9.013, 6.556, 11.71], [3.931, 8.102, 12.156], [9.147, 3.828, 6.746], [1.614, 5.299, 5.488], [5.247, 3.093, 11.998], [8.038, 7.598, 5.285], [1.598, 0.23, 5.535], [6.657, 4.666, 8.882], [1.607, 3.85, 6.293], [4.051, 5.562, 8.804], [10.165, 6.702, 6.651], [6.602, 9.758, 5.764], [7.027, 0.907, 10.817], [1.216, 6.734, 6.211], [2.368, 2.596, 10.255], [5.2, 7.19, 12.479], [4.865, 9.748, 9.678], [2.69, 1.112, 6.368], [1.611, 5.014, 15.942], [2.609, 7.119, 12.095], [9.312, 9.576, 11.4], [4.096, 8.707, 10.624], [0.505, 0.693, 13.308], [8.066, 5.465, 8.802], [5.085, 4.106, 10.779], [8.28, 0.32, 11.659], [8.619, 6.443, 6.249], [5.19, 9.317, 8.136], [2.451, 5.576, 8.559], [8.099, 9.102, 5.915], [5.896, 3.595, 20.706], [4.426, 7.096, 22.094], [3.13, 1.849, 22.469], [7.174, 5.38, 18.915], [5.572, 8.845, 22.519], [9.868, 8.678, 18.078], [2.109, 1.907, 18.92], [8.425, 3.597, 20.516], [7.493, 0.008, 17.085], [7.012, 5.345, 20.997], [1.762, 1.848, 20.994], [4.638, 1.741, 18.538], [9.765, 5.345, 18.451], [4.634, 8.858, 18.552], [1.763, 8.847, 20.992], [3.511, 3.415, 18.382], [10.824, 1.845, 22.52], [3.47, 0.017, 18.359], [7.448, 6.998, 16.882], [3.131, 8.85, 22.466], [3.129, 5.351, 22.468], [4.426, 0.095, 22.096], [8.722, 3.619, 18.402], [9.729, 3.065, 16.71], [6.23, 1.813, 17.035], [2.768, 8.69, 16.166], [1.914, 3.717, 17.072], [7.304, 3.74, 16.974], [6.175, 8.806, 17.148], [3.176, 7.097, 20.509], [6.869, 9.143, 15.086], [5.571, 5.345, 22.519], [4.847, 3.501, 16.793], [8.38, 5.348, 22.473], [9.939, 1.813, 18.905], [8.866, 0.027, 18.522], [0.646, 3.598, 20.707], [7.376, 8.811, 18.89], [0.647, 7.098, 20.706], [10.824, 8.847, 22.519], [9.677, 7.097, 22.099], [9.812, 8.917, 15.163], [4.909, -0.023, 16.65], [5.933, 5.409, 17.213], [10.026, 0.379, 16.762], [3.456, -0.152, 14.975], [4.425, 3.594, 22.097], [8.426, 0.097, 20.515], [2.931, 4.828, 14.979], [8.382, 1.849, 22.474], [8.427, 7.096, 20.515], [4.504, 3.685, 14.725], [5.996, 5.16, 15.231], [7.013, 1.847, 20.999], [7.354, 1.829, 18.791], [2.143, 0.497, 16.829], [4.103, 1.741, 14.903], [3.176, 0.097, 20.51], [5.898, 0.097, 20.707], [9.678, 0.096, 22.098], [0.647, 0.097, 20.703], [1.761, 5.348, 20.993], [3.263, 7.367, 17.839], [5.572, 1.846, 22.524], [7.014, 8.846, 20.996], [0.738, 1.959, 17.367], [5.9, 7.096, 20.706], [9.676, 3.596, 22.101], [8.381, 8.849, 22.472], [8.715, 6.996, 18.448], [3.173, 3.597, 20.513], [10.823, 5.347, 22.522], [6.702, 7.039, 14.031], [1.509, 0.075, 14.417], [8.417, -0.037, 15.189], [9.661, 1.266, 14.034], [8.7, 3.709, 14.732], [4.95, 7.199, 16.671], [7.258, 1.729, 15.264], [0.246, 4.846, 15.139], [0.746, 9.174, 16.465], [2.046, 8.903, 18.735], [4.086, 5.405, 18.366]]}, "run_times": ["melt and quench of 2 cells with the learned potential PET-MAD, 64 runs (155 atoms): 3,767 to 5,596 s each on 4 vCPUs (AMD EPYC, Intel Xeon).", "r²SCAN relaxation, 128 runs (155 atoms): 109 to 782 s each on 16 vCPUs (AMD EPYC, Intel Xeon).", "HSE06 single point, 3 runs (155 atoms): 532 to 714 s each on 16 vCPUs (AMD EPYC, Intel Xeon)."]}